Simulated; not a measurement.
{"formula": "Yb4Mg3H14", "space_group": "P-62m", "property": "relaxed structure and formation energy", "method": {"name": "r²SCAN", "program": "dft", "known_error": "On compounds other than oxides and halides in our tests, it missed measured formation enthalpies by 0.06 eV per atom and volumes by 1.6% on average."}, "notes": ["A learned potential took the relaxation's first steps, and DFT finished it. No distortion of lower symmetry was looked for, except any that an order of spins or orbitals brings, so the crystal may be unstable against one.", "The values with spin–orbit coupling rest on a further run, with no atom moved. All the others leave it out.", "The hull is built from a list of measured and predicted phases of these elements, in the same method. Most of those were relaxed by a learned potential and then loosely by DFT, which in a few left the potential's cell as it was.", "The formation energy leaves out zero-point energy, which matters with so much hydrogen.", "A label such as Yb1 counts that element's sites, in the structure's order.", "The formation energy is relative to fcc Yb, hcp Mg and H₂ molecules.", "Our list of phases has no other structure of this formula, so none was compared.", "r²SCAN binds trivalent Yb too weakly, by about 0.6 eV for each Yb atom beyond its usual error, and divalent YbCl₂ by 0.4, in our tests against measurement.", "With spin–orbit coupling a gap in r²SCAN is usually too narrow, so it needn't be nearer the real one than the gap without."], "values": {"formation_energy_eV_per_atom": -0.518, "energy_above_hull_meV_per_atom": 14, "cohesive_energy_eV_per_atom": 2.7, "band_gap_eV": 0.74, "gap_is_direct": true, "least_direct_gap_eV": 0.74, "density_g_per_cm3": 5.95, "volume_Å3_per_atom": 10.35, "magnetic_order": "none", "formation_energy_with_spin_orbit_eV_per_atom": -0.508, "band_gap_with_spin_orbit_eV": 0.4, "least_direct_gap_with_spin_orbit_eV": 0.4, "dimensions_of_bonding": 3, "is_polar": false, "nearest_neighbours_Å": {"Mg–H": 1.81, "Yb–H": 2.25}, "neighbours": {"Yb1": "9 H (3 at 2.28 and 6 at 2.40 Å)", "Yb2": "9 H (3 at 2.25, 3 at 2.26 and 3 at 2.34 Å)", "Mg": "7 H (5 at 1.81 to 2.05 and 2 at 2.32 Å) [MgH₇ pentagonal bipyramid]", "H1": "3 Mg at 1.81 Å", "H2": "4 Yb (2 at 2.25 and 2 at 2.28 Å)", "H3": "3 Mg (1 at 2.05 and 2 at 2.32 Å) and 2 Yb at 2.26 Å", "H4": "1 Mg at 1.93 Å and 3 Yb (1 at 2.34 and 2 at 2.40 Å)"}, "shortest_distances_of_other_pairs_Å": {"Mg–Mg": 3.13, "Yb–Yb": 3.14, "Yb–Mg": 3.22}, "lowest_mixture_of_other_formulas": [{"formula": "Yb4H9", "space_group": "I4/mmm", "share_of_atoms": 0.619, "formation_energy_eV_per_atom": -0.706, "structure_is_by_analogy": true}, {"formula": "MgH2", "space_group": "P4_2/mnm", "share_of_atoms": 0.357, "formation_energy_eV_per_atom": -0.265, "structure_is_from": "the Materials Project"}, {"formula": "Mg", "share_of_atoms": 0.024}], "energy_above_that_mixture_meV_per_atom": 14}, "structure": {"cell": {"a": 6.115, "c": 6.712}, "sites": [["Yb", "2c", "1/3", "2/3", 0], ["Yb", "2e", 0, 0, 0.2339], ["Mg", "3g", 0.4383, 0, 0.5], ["H", "2d", "1/3", "2/3", 0.5], ["H", "3f", 0.7367, 0, 0], ["H", "3g", 0.7739, 0, 0.5], ["H", "6i", 0.382, 0, 0.2163]], "relaxed_in": "r²SCAN", "before_relaxation": {"source": "a calculated one from the Materials Project", "space_group": "P-62m", "cell": {"a": 6.2, "c": 6.78}, "sites": [["Yb", "2c", "1/3", "2/3", 0], ["Yb", "2e", 0, 0, 0.2325], ["Mg", "3g", 0.441, 0, 0.5], ["H", "2d", "1/3", "2/3", 0.5], ["H", "3f", 0.7369, 0, 0], ["H", "3g", 0.7699, 0, 0.5], ["H", "6i", 0.3861, 0, 0.2211]]}}, "notes_on_the_results": {"notes": ["Through its 9 H, Yb1 shares faces with 3 Yb, edges with 6 Yb, and corners with 6 Mg. Through its 9 H, Yb2 shares faces with 2 Yb and 3 Mg, edges with 6 Yb, and corners with 3 Mg. Through its 7 H, Mg shares faces with 2 Yb, edges with 4 Mg, and corners with 6 Yb and 2 Mg.", "The relaxed crystal is itself among the listed phases, one from the Materials Project, and the Materials Project or the COD lists a sample in its space group.", "No moments survive from a start with parallel spins.", "The band gap is direct, at a point near k = (0.39, 0.23, 0.5). The valence bands are as high at L, to within 0.01 eV. r²SCAN puts ytterbium's filled 4f states too high, so the real gap may be much wider than r²SCAN's. Here k is in the reciprocal axes of the conventional cell."]}, "run_times": {"relaxation_and_ground_state": ["r²SCAN single point, 3 runs (21 atoms): from 14 s (4×4×4 k-mesh) to 49 s (4×4×4 k-mesh, spin-polarised) on 4 vCPUs (AMD EPYC), summing to 92 s.", "r²SCAN relaxation (21 atoms, 5×5×5 k-mesh, 9 steps): 45 s on 16 vCPUs (AMD EPYC).", "r²SCAN single point with band energies (21 atoms, 5×5×5 k-mesh, bands at 72 k-points): 15 s on 16 vCPUs (AMD EPYC).", "r²SCAN single point with band energies, 3 runs (21 atoms, 5×5×5 k-mesh): from 24 s (bands at 14 k-points) to 28 s (bands at 27 k-points) on 4 vCPUs (AMD EPYC), summing to 80 s.", "r²SCAN+SOC single point with band energies, 2 runs (21 atoms, 4×4×4 k-mesh): 46 s (bands at 9 k-points) and 2.0 min (with a search for the band edges over many further k-points) on 16 vCPUs (AMD EPYC).", "Together these used 72 vCPU-minutes."]}}